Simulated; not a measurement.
{"formula": "Sr2IrPd3Ge4", "space_group": "P-4m2", "property": "electric field gradients and quadrupole couplings", "method": {"name": "r²SCAN", "program": "dft", "known_error": "In our tests on 74 crystals, 83 quadrupole couplings of various elements lay typically 10% from the measured ones, and within 25% four times in five, though small ones can be far off."}, "notes": ["Spin–orbit coupling is left out, which can move the gradients at and beside Ir. In our tests it moved some heavy elements' by next to nothing, and Bi's in Bi₂Se₃ by over half."], "caution": "Some of these results are doubtful; see the notes after them.", "values": {"sites": null}, "structure": {"cell": {"a": 4.287, "c": 10.577}, "sites": [["Sr", "2g", 0, 0.5, 0.2532], ["Ir", "1a", 0, 0, 0], ["Pd", "1b", 0.5, 0.5, 0], ["Pd", "2g", 0, 0.5, 0.6318], ["Ge", "1c", 0.5, 0.5, 0.5], ["Ge", "1d", 0, 0, 0.5], ["Ge", "2g", 0, 0.5, 0.8759]], "relaxed_in": "r²SCAN", "starting_structure": "a calculated one from the Alexandria database"}, "ground_state": {"method": "r²SCAN", "program": "dft", "energy_above_hull_meV_per_atom": 35, "magnetic_order": "none"}, "notes_on_the_results": {"notes": ["The gradients are for atoms at rest. Vzz is the tensor's principal value of largest size, in 10²¹ V/m², and η its asymmetry. C_Q is the size of eQVzz/h, for ¹⁹¹Ir, which has spin 3/2 and Q = +816 mb (Stone, IAEA, INDC(NDS)-0833, 2021). A site's number counts its element's sites in the structure's order. None is given as a value, since a gradient at Ir didn't settle.", "The gradient at Ir didn't settle, since its Vzz of about −0.32 changes by 0.24 on a coarser mesh of k-points.", "Vzz at other sites: Sr −0.90, Pd1 +5.03, Pd2 −3.15, Ge1 −11.4, Ge2 −11.5, Ge3 +4.64.", "At another element's site that isn't called unsure, a coarser mesh of k-points may change the gradient by up to a quarter, or by 0.04 × 10²¹ V/m² where it is small."]}, "run_times": {"this_property": ["r²SCAN single point with electric field gradients (10 atoms, 2,000 k-points, 800 eV cutoff): 96 s on 16 vCPUs (AMD EPYC).", "r²SCAN single point with electric field gradients (10 atoms, 968 k-points, 800 eV cutoff): 3.7 min on 4 vCPUs (Intel Xeon).", "Together these used 40 vCPU-minutes."]}}